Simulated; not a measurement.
{"formula": "LaPtAl2", "space_group": "Cmcm", "property": "plasma frequency and Fermi velocity", "method": {"name": "r²SCAN", "program": "The DFT code and BoltzTraP2 26.3.1", "known_error": "In our tests on 28 metals, its plasma frequencies missed the measured ones by 13% in the median and were mostly too high, most of all in the magnets Fe and FeSn, at 1.7 and 2.6 times the measured."}, "notes": ["BoltzTraP2 interpolated the bands from 228 irreducible k-points. The sums over the Fermi surface are at 300 K, without spin–orbit coupling. The plasma frequency is Drude's, unscreened. All electrons are taken to have one mean free path λ, which isn't calculated. Correlations that make electrons heavier are left out."], "values": {"plasma_frequency_eV": 3.76, "rms_fermi_velocity_1e5_m_per_s": 5.36, "resistivity_times_mean_free_path_1e-16_ohm_m2": 19.9, "lowest_plasma_frequency_eV": 3.22, "highest_plasma_frequency_eV": 4.51, "resistivity_times_mean_free_path_along_best_axis_1e-16_ohm_m2": 14.2, "resistivity_times_mean_free_path_along_worst_axis_1e-16_ohm_m2": 26.0}, "structure": {"cell": {"a": 4.233, "b": 11.389, "c": 7.098}, "sites": [["La", "4c", 0, 0.0565, 0.25], ["Pt", "4c", 0, 0.7822, 0.25], ["Al", "8f", 0, 0.3305, 0.0583]], "relaxed_in": "r²SCAN", "starting_structure": "a calculated one from the Alexandria database"}, "ground_state": {"method": "r²SCAN", "program": "dft", "energy_above_hull_meV_per_atom": 0, "magnetic_order": "none"}, "notes_on_the_results": {"notes": ["The plasma frequency is 4.51 eV along a, 3.41 along b and 3.22 along c, with a root mean square of 3.76. On their own k-mesh, these sums have 0.40 states per eV and atom at the Fermi level.", "The resistivity times λ is 14.2 × 10⁻¹⁶ Ω m² along a, 23.9 along b and 26.0 along c, with a harmonic mean of 19.9."]}, "run_times": {"this_property": ["r²SCAN single point with band energies (8 atoms, 300 k-points, bands at 99 k-points): 19 s on 4 vCPUs (AMD EPYC).", "r²SCAN single point with band energies, 2 runs (8 atoms, 300 k-points): 10 s (bands at 228 k-points) and 15 s (bands at 320 k-points) on 16 vCPUs (AMD EPYC).", "BoltzTraP2, band interpolation and Boltzmann transport, 2 runs (8 atoms, 4 bands): 4 s (99 irreducible k-points) and 4 s (228 irreducible k-points) on 4 vCPUs (Intel Xeon).", "Together these used 8.5 vCPU-minutes."]}}